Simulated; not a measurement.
{"formula": "CuPdP2O7", "space_group": "C2", "property": "effective masses", "method": {"name": "r²SCAN without spin–orbit coupling or phonons, as the bare bands' conductivity masses, averaged over each edge's carriers at 300 K", "program": "The DFT code and BoltzTraP2 26.3.1"}, "notes": ["A carrier's mass is the harmonic mean over directions.", "The distance to the next band is the least at one k-point, among the states within 0.1 eV of the edge.", "The moments are held in their order, which a real crystal may have lost at 300 K. Another order, even of nearly the same energy, can halve or double a heavy mass.", "Values are capped at 50 mₑ. A heavier mass is only rough, and the interpolation's noise can make it far too light.", "The remaining notes are on the crystal's structure and ground state.", "r²SCAN binds monovalent Cu in oxides too weakly against divalent Cu and the metal, by about 0.1 eV for each Cu atom in our test against measurement. So it makes Cu₂O unstable against CuO and Cu, though the real one is stable.", "r²SCAN can choose the wrong magnetic order, or give one to a crystal that really has none."], "caution": "Some of these results are doubtful; see the notes after them.", "values": {"electron_mass_mₑ": 5.4, "electron_masses_by_direction_mₑ": {"at 24° from the normal to the ab plane": 2.8, "along b": 5.2, "along [10−1]": "over 50"}, "electron_density_of_states_mass_mₑ": 8.7, "effective_density_of_conduction_states_at_300_K_per_cm3": 6.5e+20, "distance_to_the_next_conduction_band_of_its_spin_eV": 0.47, "hole_mass_mₑ": 12, "hole_masses_by_direction_mₑ": {"at 20° from c": 6.5, "along b": 16, "at 20° from the normal to the bc plane": 28}, "hole_density_of_states_mass_mₑ": 12, "effective_density_of_valence_states_at_300_K_per_cm3": 1e+21, "distance_to_the_next_valence_band_of_its_spin_eV": 0.0}, "structure": {"cell": {"a": 7.377, "b": 8.292, "c": 4.661, "beta": 112.17}, "sites": [["Cu", "2a", 0, 0, 0], ["Pd", "2a", 0, 0.3757, 0], ["P", "4c", 0.1826, 0.6821, 0.4181], ["O", "2b", 0, 0.6345, 0.5], ["O", "4c", 0.1407, 0.182, 0.2664], ["O", "4c", 0.1631, 0.8466, 0.2779], ["O", "4c", 0.2014, 0.5463, 0.2128]], "relaxed_in": "r²SCAN", "starting_structure": "a calculated one from the Open Quantum Materials Database"}, "ground_state": {"method": "r²SCAN", "program": "dft", "energy_above_hull_meV_per_atom": 37, "magnetic_order": "antiferromagnetic"}, "notes_on_the_results": {"notes": ["Electrons: 2.78 mₑ at 24° from the normal to the ab plane, 5.16 along b and 520 along [10−1], with a harmonic mean of 5.40. Their density-of-states mass, with all bands and valleys, is 8.74 mₑ. At the edge's own wavevector, the next band of its spin lies 0.78 eV higher. Among the states within 0.1 eV of the edge, that vertical distance falls to about 0.47 eV.", "HSE06 puts a band edge in another valley, so the masses may differ from these.", "The gap of these bands, 1.06 eV, is well under HSE06's, 3.24, but HSE06 can overstate the gaps of such compounds, so either may be the nearer.", "The magnetic cell is twice as large as the crystal's primitive cell. That folds the bands, so the next band can be the same one, brought from another wavevector.", "The remaining notes are on the crystal's structure and ground state.", "The crystal's relaxation moved far from the starting structure.", "The crystal lies 37 meV per atom above another structure of this formula, one built by analogy with a form of HgPdP₂O₇, in space group C2/c.", "Without a U, the gap in r²SCAN of a compound with moments on an open d shell can be several times too narrow."], "on_the_method": {"known_error": "We have no test on magnets or on bands as narrow as its electrons' and holes', whose masses depend strongly on the functional, and whose real carriers often hop as small polarons."}}, "run_times": {"this_property": ["r²SCAN single point with band energies, 5 runs (22 atoms, 144 k-points, spin-polarised): from 44 s (bands at 70 k-points) to 1.8 min (bands at 320 k-points) on 16 vCPUs (AMD EPYC), summing to 6.3 min.", "BoltzTraP2, band interpolation and Boltzmann transport (22 atoms, 14 bands, 389 irreducible k-points): 10 s on 4 vCPUs (AMD EPYC).", "Together these used 1.7 vCPU-hours."]}}